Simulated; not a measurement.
{"formula": "Zr2Pd9Cu", "space_group": "P4/mmm", "property": "optical response and colour of a metal", "method": {"name": "r²SCAN", "program": "dft", "known_error": "In our tests on 21 metals, its reflectance near 633 nm missed the measured one by 4 percentage points in the median, but by 19 to 28 in copper, TiN and AuAl₂, and in an earlier test by 38 in VN."}, "notes": ["The spectrum is that of independent particles, without local fields or spin–orbit coupling. The free electrons' damping isn't calculated, but taken as 0.1 eV. The transitions between bands are smeared by 0.1 eV, and their lifetimes, which would smooth peaks and dips, are left out.", "A reflectance is a flat surface's at normal incidence, and the colour is that of its mirror reflection in daylight. They and ε are means over polarisations. The film is free-standing and has that mean ε, and the sunlight is AM1.5G. The sphere is far smaller than the wavelength, and a value for a range is a mean over photon energy.", "The lowest plasmon is taken as the first energy at which ε₁ rises through zero with an ε₂ under 2, or under 5 if that zero is sharp. The strongest peak of energy loss can lie far higher. Over 8 eV ε₁ often grazes zero, so the plasmon can be many eV wide, and another zero could have counted. Its energy hasn't been tested against measurement."], "structure": {"cell": {"a": 3.973, "c": 11.744}, "sites": [["Zr", "2g", 0, 0, 0.3243], ["Pd", "1c", 0.5, 0.5, 0], ["Pd", "2e", 0, 0.5, 0.5], ["Pd", "2h", 0.5, 0.5, 0.332], ["Pd", "4i", 0, 0.5, 0.1621], ["Cu", "1a", 0, 0, 0]], "relaxed_in": "r²SCAN", "starting_structure": "a calculated one from the Alexandria database"}, "values": {"unscreened_plasma_energy_of_free_electrons_eV": 3.72, "least_unscreened_plasma_energy_over_polarisations_eV": 1.98, "polarisation_of_plasmon_and_onset": "across c", "lowest_plasmon_eV": 9.01, "interband_onset_eV": null, "reflectance_percent": {"450 nm": 59, "550 nm": 63, "633 nm": 58, "650 nm": 58}, "permittivity_at_633_nm": {"ε1": 18, "ε2": 35}, "interband_ε2": {"0.5 eV": 49, "0.75 eV": 40, "1 eV": 18, "1.25 eV": 14, "1.5 eV": 18, "2 eV": 36, "3 eV": 18, "5 eV": 7.5}, "colour_CIELAB": {"L*": 83, "a*": -5, "b*": 2, "C*": 5}, "sunlight_absorbed_by_an_opaque_piece_percent": 43, "daylight_through_a_10_nm_film_percent": 10, "width_of_hyperbolic_range_eV": 0.0, "absorption_of_a_small_sphere_in_water_um2_per_um3": {"400 to 700 nm": 9.7, "700 to 1350 nm": 4.4}, "mean_interband_ε2_from_800_to_2500_nm": 26}, "ground_state": {"method": "r²SCAN", "program": "dft", "energy_above_hull_meV_per_atom": 12, "magnetic_order": "none"}, "notes_on_the_results": {"notes": ["The free electrons' plasma energy is 3.72 eV (4.3 across c and 2.0 along c). The plasmon is given for light polarised across c, where the crystal conducts best. That polarisation's ε₁ first rises through zero at 1.00 eV, but with an ε₂ of 14 that is too damped to count as a plasmon. The lowest zero that is sharp, or has little loss, is the plasmon at 9.01 eV.", "Up to 8 eV, the mean ε₂ of the transitions between bands has a local peak of 39 at 2.2 eV. For light polarised across c, the ε₂ of the transitions between bands is already over 1 at 0.3 eV, the lowest energy that is looked at, so no onset is given. A clear window, in which it stays under 1 just above the plasmon, is looked for only where the plasmon lies under 5 eV.", "Between 0.5 and 5 eV, a small sphere of it in water absorbs with its most prominent peak at 1.05 eV, where its cross-section for each volume is 6.0 μm² per μm³ and ε is 2.8 + 14i for the polarisation that absorbs most. By 5 eV that cross-section has risen further, to 70. The sphere's plasmon needs ε₁ near −3.5 and a small ε₂.", "From 0.3 eV, the lowest energy that is looked at, to 0.77 eV, ε₁ is negative for one polarisation and positive for another, and that is the widest of several such stretches. But to count as hyperbolic it has to be larger in size than ε₂ in both, and no such range is 0.05 eV wide. Within that stretch it comes nearest at 0.45 eV, where ε is −70 + 68i across c and 53 + 56i along c."]}, "run_times": {"this_property": ["r²SCAN single point with independent-particle optics (12 atoms, 324 k-points, 162-point k-mesh for the optics, 216 bands, k·p interpolation between the k-points): 2.8 min on 4 vCPUs (AMD EPYC)."]}}